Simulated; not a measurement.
{"title": "Y dissolved in HfB₂", "series": ["Guests in HfB₂, on the Hf site", "Y in conducting borides, oxides and phosphides, on a metal's site"], "method": "Plane-wave PAW DFT in our DFT code, in a neutral periodic cell of the ideal crystal, of fixed size, at 0 K, with no zero-point energy or spin–orbit coupling. The learned potential PET-OMat-S 1.0 proposed starting structures, and gives none of the values. r²SCAN relaxed them with quicker settings: a 2×2×2 k-mesh, a smearing of 0.2 eV, coarser grids, larger cores for a host's late metals, and plane waves that fade out around 390 eV. r²SCAN's energies are single points at those structures, on a 5×5×5 mesh (interpolated from a coarser one) with that cutoff at 390 eV and a search for lower electronic and magnetic states, and are extrapolated from a smearing of 0.1 eV to none. PBEsol, RPBE and optB86b-vdW gave single points on the coarse mesh, with spin only where r²SCAN has moments and with those structures stretched to each one's own lattice, and take r²SCAN's correction for the mesh.", "definitions": "A solution energy is that of putting one guest atom in the crystal, and is positive where that costs energy. The guest comes from hexagonal close-packed Y. A removed host atom goes to a reservoir at either of two limits. Each is where the host meets that pure element (hexagonal close-packed Hf; α-rhombohedral B) or, if that comes first, where the other element's vacancies cost nothing. Each method has its own limits, which are named as in r²SCAN. These are outer bounds, which ignore antisites, the host's other compounds and any that the guest would form. A relaxation volume is by how much the defect would swell the crystal at a fixed shape (which the bulk modulus also assumes), from the cell's pressure. The strain energy is roughly what that swelling would take off the solution energy, and hasn't been taken off. A route's highest saddle includes the making of any vacancy, and so is its activation energy in equilibrium, along its easiest direction. Routes and sites that aren't listed aren't compared, and may be lower.", "known_errors": "These solution energies haven't been checked against measurements. In compounds, activation energies were on average 51% off the measured ones, and 9 of 10 were too high. That misses our mark for the values. In tests, a final mesh 1.6 times as dense moved 9 solution energies by 0.03 eV on average (0.9% of their size, and 0.06 eV at most). Cells of twice the size moved 15 solution energies by 0.05 eV on average (1.4% of their size, and 0.19 eV at most). VASP in our DFT code's place moved 9 solution energies by 0.01 eV on average (0.3% of their size, and 0.03 eV at most).", "doubts": ["Some of these results are doubtful; see the notes after them."], "host": {"name": "HfB₂", "structure": "AlB₂ type", "space_group": "P6/mmm (191)", "r²SCAN lattice constants, Å": [3.137, 3.137, 3.479], "r²SCAN bulk modulus, GPa": 258, "supercell": "192 sites, at least 12.55 Å from their images", "formation energy, eV per atom": {"r²SCAN": -1.07, "PBEsol": -1.08, "RPBE": -0.98, "optB86b-vdW": -1.04}, "r²SCAN mean Bader charges, e": {"Hf": 1.7, "B": -0.85}, "r²SCAN chemical potentials, in eV from the pure elements'": {"Hf-rich": {"Hf": 0.0, "B": -1.6}, "B-rich": {"Hf": -3.21, "B": 0.0}}}, "sites": {"on the Hf site": {"solution energy, eV": {"against pure Hf": {"r²SCAN": 1.29, "PBEsol": 1.26, "RPBE": 1.18, "optB86b-vdW": 1.12}, "Hf-rich": {"r²SCAN": 1.29, "PBEsol": 1.26, "RPBE": 1.18, "optB86b-vdW": 1.12}, "B-rich": {"r²SCAN": -1.92, "PBEsol": -1.97, "RPBE": -1.75, "optB86b-vdW": -2.01}}, "agreement": "r²SCAN, PBEsol, RPBE and optB86b-vdW put its value against pure Hf from 1.12 to 1.29 eV, a spread of 13% of r²SCAN's value.", "in r²SCAN": {"guest's nearest atoms' distances, Å": {"B": [2.55, 2.55, 2.55, 2.55, 2.55, 2.55, 2.55, 2.55, 2.55, 2.55, 2.55, 2.55], "Hf": [3.14, 3.14, 3.14, 3.14, 3.14, 3.14]}, "guest's Bader charge, e": 1.53, "guest's Bader volume, Å³": 11.6, "guest's moment, μB": 0.0, "relaxation volume, Å³": 5.5, "those distances in the perfect crystal, Å": {"B": [2.51, 2.51, 2.51, 2.51, 2.51, 2.51, 2.51, 2.51, 2.51, 2.51, 2.51, 2.51], "Hf": [3.14, 3.14, 3.14, 3.14, 3.14, 3.14]}, "guest's distance from the site, Å": 0.0, "largest move of a host atom, Å": 0.04, "strain energy of the fixed cell, eV": 0.01, "atoms around the guest (x y z from it, Å)": "B -1.58 -0.91 1.77; B 0.00 1.83 -1.77; B -1.58 -0.92 -1.77; B -1.58 0.91 1.77; B -1.58 0.91 -1.77; B 0.00 1.83 1.77; B 1.58 0.91 -1.77; B 1.58 0.91 1.77; B 1.58 -0.91 1.77; B 1.58 -0.92 -1.77; B 0.00 -1.83 1.77; B 0.00 -1.83 -1.77; Hf 1.57 -2.72 0.00; Hf -1.57 2.72 0.00; Hf -3.14 0.00 0.00; Hf 1.57 2.72 0.00; Hf -1.57 -2.72 0.00; Hf 3.14 0.00 0.00; Hf 0.00 0.00 3.49; Hf 0.00 0.00 -3.49"}}}, "compared": {"Hf-rich": {"each route's highest saddle over the guest on its lowest site, eV": {"by Hf vacancies": {"r²SCAN": 11.33, "PBEsol": 11.9, "RPBE": 10.74, "optB86b-vdW": 11.34}}}, "B-rich": {"each route's highest saddle over the guest on its lowest site, eV": {"by Hf vacancies": {"r²SCAN": 8.12, "PBEsol": 8.66, "RPBE": 7.81, "optB86b-vdW": 8.21}}}}, "notes_on_the_results": {"doubts": ["The route by Hf vacancies has doubts, which its own record lists."]}, "run_times": ["r²SCAN relaxation of the perfect supercell, in our DFT code (192 atoms): 156 s on 16 vCPUs (AMD EPYC).", "r²SCAN single points at the full cutoff, on the fine mesh with a search for lower electronic states, and on the coarse mesh, in our DFT code (192 atoms): 618 s on 32 vCPUs (AMD EPYC).", "single points in PBEsol, RPBE, optB86b-vdW, in our DFT code (192 atoms): 311 s on 8 vCPUs (AMD EPYC).", "relaxations of a reference crystal or molecule in each functional, in our DFT code, 8 runs (2 to 36 atoms): 8 to 49 s each on 8 vCPUs (AMD EPYC, Intel Xeon).", "a search for single sites' forms with the learned potential PET-OMat-S 1.0, which only proposes structures (192 atoms): 111 s on 4 vCPUs (AMD EPYC).", "r²SCAN relaxations of one site, in our DFT code (192 atoms): 208 s on 8 vCPUs (AMD EPYC 9755).", "r²SCAN single points at the full cutoff, on the fine mesh with a search for lower electronic states, and on the coarse mesh, in our DFT code (192 atoms): 44 s on one H100.", "single points in PBEsol, RPBE, optB86b-vdW, in our DFT code (192 atoms): 11 s on one H100."]}